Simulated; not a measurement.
{"formula": "Li3(N2H4)(BH4)3", "space_group": "P2_1", "property": "electric field gradients and quadrupole couplings", "method": {"name": "r²SCAN", "program": "dft", "known_error": "In our tests on 74 crystals, 83 quadrupole couplings of various elements lay typically 10% from the measured ones, and within 25% four times in five, though small ones can be far off."}, "notes": ["The gradients are for atoms at rest. Vzz is the tensor's principal value of largest size. A coupling is the size of eQVzz/h, for the isotope's tabulated quadrupole moment Q (Stone, IAEA, INDC(NDS)-0833, 2021). A site's number counts its element's sites in the structure's order.", "Our tests had no ²H, and no ¹⁴N in a molecule. Where water or a CH₃, NH₃ or NH₄ group turns, a measured coupling is an average, and can be far smaller.", "The remaining notes are on the crystal's structure and ground state.", "The gap in r²SCAN is typically 20 to 30% too narrow, by our tests."], "caution": "Some of these results are doubtful; see the notes after them.", "values": {"sites": {"Li1": {"Vzz_1e21_V_per_m2": -0.056, "asymmetry": 0.67, "isotope": "7Li", "quadrupole_coupling_size_MHz": 0.054, "highest_NQR_line_MHz": 0.029}, "Li2": {"Vzz_1e21_V_per_m2": -0.17, "asymmetry": 0.17, "isotope": "7Li", "quadrupole_coupling_size_MHz": 0.164, "highest_NQR_line_MHz": 0.083}, "Li3": {"Vzz_1e21_V_per_m2": -0.2, "asymmetry": 0.15, "isotope": "7Li", "quadrupole_coupling_size_MHz": 0.197, "highest_NQR_line_MHz": 0.099}, "B1": {"Vzz_1e21_V_per_m2": -0.29, "asymmetry": 0.65, "Vzz_axis": "towards a neighbouring H", "isotope": "11B", "quadrupole_coupling_size_MHz": 0.287, "highest_NQR_line_MHz": 0.153}, "B2": {"Vzz_1e21_V_per_m2": -0.25, "asymmetry": 0.92, "Vzz_axis": "at 21° to the line to its nearest atom, an H", "isotope": "11B", "quadrupole_coupling_size_MHz": 0.244, "highest_NQR_line_MHz": 0.138}, "B3": {"Vzz_1e21_V_per_m2": -0.057, "asymmetry": 0.78, "Vzz_axis": "towards a neighbouring H", "isotope": "11B", "quadrupole_coupling_size_MHz": 0.056, "highest_NQR_line_MHz": 0.031}, "N1": {"Vzz_1e21_V_per_m2": -10.5, "asymmetry": 0.8, "isotope": "14N", "quadrupole_coupling_size_MHz": 5.21, "highest_NQR_line_MHz": 4.96}, "N2": {"Vzz_1e21_V_per_m2": -10.4, "asymmetry": 0.76, "isotope": "14N", "quadrupole_coupling_size_MHz": 5.14, "highest_NQR_line_MHz": 4.84}, "H1": {"Vzz_1e21_V_per_m2": 1.81, "asymmetry": 0.15, "isotope": "2H", "quadrupole_coupling_size_MHz": 0.125, "highest_NQR_line_MHz": 0.099}, "H2": {"Vzz_1e21_V_per_m2": 1.91, "asymmetry": 0.08, "isotope": "2H", "quadrupole_coupling_size_MHz": 0.132, "highest_NQR_line_MHz": 0.102}, "H3": {"Vzz_1e21_V_per_m2": 1.68, "asymmetry": 0.13, "isotope": "2H", "quadrupole_coupling_size_MHz": 0.116, "highest_NQR_line_MHz": 0.091}, "H4": {"Vzz_1e21_V_per_m2": 1.85, "asymmetry": 0.13, "isotope": "2H", "quadrupole_coupling_size_MHz": 0.128, "highest_NQR_line_MHz": 0.1}, "H5": {"Vzz_1e21_V_per_m2": 1.69, "asymmetry": 0.06, "isotope": "2H", "quadrupole_coupling_size_MHz": 0.117, "highest_NQR_line_MHz": 0.089}, "H6": {"Vzz_1e21_V_per_m2": 3.39, "asymmetry": 0.15, "isotope": "2H", "quadrupole_coupling_size_MHz": 0.234, "highest_NQR_line_MHz": 0.184}, "H7": {"Vzz_1e21_V_per_m2": 1.84, "asymmetry": 0.09, "isotope": "2H", "quadrupole_coupling_size_MHz": 0.127, "highest_NQR_line_MHz": 0.098}, "H8": {"Vzz_1e21_V_per_m2": 1.72, "asymmetry": 0.21, "isotope": "2H", "quadrupole_coupling_size_MHz": 0.119, "highest_NQR_line_MHz": 0.096}, "H9": {"Vzz_1e21_V_per_m2": 1.72, "asymmetry": 0.2, "isotope": "2H", "quadrupole_coupling_size_MHz": 0.119, "highest_NQR_line_MHz": 0.095}, "H10": {"Vzz_1e21_V_per_m2": 1.73, "asymmetry": 0.12, "isotope": "2H", "quadrupole_coupling_size_MHz": 0.119, "highest_NQR_line_MHz": 0.093}, "H11": {"Vzz_1e21_V_per_m2": 1.8, "asymmetry": 0.09, "isotope": "2H", "quadrupole_coupling_size_MHz": 0.124, "highest_NQR_line_MHz": 0.096}, "H12": {"Vzz_1e21_V_per_m2": 3.38, "asymmetry": 0.15, "isotope": "2H", "quadrupole_coupling_size_MHz": 0.234, "highest_NQR_line_MHz": 0.184}, "H13": {"Vzz_1e21_V_per_m2": 1.76, "asymmetry": 0.06, "isotope": "2H", "quadrupole_coupling_size_MHz": 0.122, "highest_NQR_line_MHz": 0.093}, "H14": {"Vzz_1e21_V_per_m2": 3.39, "asymmetry": 0.15, "isotope": "2H", "quadrupole_coupling_size_MHz": 0.234, "highest_NQR_line_MHz": 0.185}, "H15": {"Vzz_1e21_V_per_m2": 3.42, "asymmetry": 0.14, "isotope": "2H", "quadrupole_coupling_size_MHz": 0.236, "highest_NQR_line_MHz": 0.186}, "H16": {"Vzz_1e21_V_per_m2": 1.77, "asymmetry": 0.14, "isotope": "2H", "quadrupole_coupling_size_MHz": 0.123, "highest_NQR_line_MHz": 0.096}}}, "structure": {"cell": {"a": 7.466, "b": 6.889, "c": 7.644, "beta": 92.42}, "sites": [["Li", "2a", 0.0859, 0, 0.3126], ["Li", "2a", 0.2965, 0.4988, 0.2072], ["Li", "2a", 0.3015, 0.2614, 0.7359], ["B", "2a", 0.1191, 0.3188, 0.4322], ["B", "2a", 0.1425, 0.471, 0.9206], ["B", "2a", 0.3855, 0.8592, 0.2595], ["N", "2a", 0.3001, 0.9724, 0.8049], ["N", "2a", 0.4538, 0.8698, 0.7402], ["H", "2a", 0.0085, 0.9045, 0.0859], ["H", "2a", 0.0299, 0.829, 0.5098], ["H", "2a", 0.1004, 0.2897, 0.2745], ["H", "2a", 0.148, 0.6114, 0.0161], ["H", "2a", 0.1881, 0.5246, 0.7761], ["H", "2a", 0.1863, 0.8953, 0.7751], ["H", "2a", 0.2044, 0.4662, 0.4595], ["H", "2a", 0.1994, 0.1799, 0.4984], ["H", "2a", 0.2434, 0.343, 0.9755], ["H", "2a", 0.2704, 0.7711, 0.3363], ["H", "2a", 0.3241, 1.0073, 0.1942], ["H", "2a", 0.3149, 0.9682, 0.9379], ["H", "2a", 0.4424, 0.7576, 0.1434], ["H", "2a", 0.4392, 0.8718, 0.6072], ["H", "2a", 0.4469, 0.7268, 0.7739], ["H", "2a", 0.5052, 0.9047, 0.365]], "relaxed_in": "r²SCAN", "starting_structure": "a measured one from the Crystallography Open Database"}, "ground_state": {"method": "r²SCAN", "program": "dft", "energy_above_hull_meV_per_atom": 94, "magnetic_order": "none"}, "notes_on_the_results": {"notes": ["By Löwdin's projections, B1's p orbital along the axis of Vzz holds 1.00 electrons, and the two across it 0.95 each on average; B2's p orbital along the axis of Vzz holds 1.00 electrons, and the two across it 0.97 each on average; B3's p orbital along the axis of Vzz holds 0.98 electrons, and the two across it 0.96 each on average. These counts move charge from anions to cations, so they compare only between sites with like neighbours, and to about 0.03 electron. In our tests an imbalance of under 0.2 electron followed the gradient poorly.", "Where the asymmetry is near 1, Vzz's sign and axis say little.", "The remaining notes are on the crystal's structure and ground state.", "Its volume ends 6% smaller than in the measured structure from which it began, which is beyond the usual error."]}, "run_times": {"this_property": ["r²SCAN single point with electric field gradients (48 atoms, 96 k-points): 12 s on 16 vCPUs (AMD EPYC).", "r²SCAN single point (48 atoms, 96 k-points): 18 s on 16 vCPUs (AMD EPYC).", "Together these used 8.0 vCPU-minutes."]}}